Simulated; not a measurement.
{"formula": "Cu4HfS4", "space_group": "I-42m", "property": "effective masses", "method": {"name": "r²SCAN without spin–orbit coupling or phonons, as the bare bands' conductivity masses, averaged over each edge's carriers at 300 K", "program": "The DFT code and BoltzTraP2 26.3.1", "known_error": "In our tests against HSE06 with spin–orbit coupling, r²SCAN's mean masses were 8% off for the electrons of 12 semiconductors and 13% off for the holes of nine, which were mostly too light."}, "notes": ["A carrier's mass is the harmonic mean over directions.", "The distance to the next band is the least at one k-point, among the states within 0.1 eV of the edge.", "Spin–orbit coupling splits a degenerate valence top, and can make the holes' density-of-states mass lighter.", "Coordinates of k are in the reciprocal axes of the conventional cell.", "The remaining notes are on the crystal's structure and ground state.", "r²SCAN puts Cu's and Ag's filled d levels too high, so such a compound's gap is typically 0.6 to 1.1 eV too narrow, and can close."], "caution": "Some of these results are doubtful; see the notes after them.", "values": {"electron_mass_mₑ": 0.57, "electron_masses_by_direction_mₑ": {"in the ab plane": 0.39, "along c": 8.9}, "electron_density_of_states_mass_mₑ": 1.0, "effective_density_of_conduction_states_at_300_K_per_cm3": 2.5e+19, "conduction_bottom_at": "Γ", "distance_to_the_next_conduction_band_eV": 0.32, "hole_mass_mₑ": 2.3, "hole_masses_by_direction_mₑ": {"in the ab plane": 2.1, "along c": 2.7}, "hole_density_of_states_mass_mₑ": 6.4, "effective_density_of_valence_states_at_300_K_per_cm3": 4e+20, "valence_top_at": "Γ", "distance_to_the_next_valence_band_eV": 0.0}, "structure": {"cell": {"a": 5.525, "c": 10.73}, "sites": [["Cu", "4c", 0, 0.5, 0], ["Cu", "4e", 0, 0, 0.2596], ["Hf", "2a", 0, 0, 0], ["S", "8i", 0.2501, 0.2501, 0.3724]], "relaxed_in": "r²SCAN", "starting_structure": "a calculated one from the Alexandria database"}, "ground_state": {"method": "r²SCAN", "program": "dft", "energy_above_hull_meV_per_atom": 57, "magnetic_order": "none"}, "notes_on_the_results": {"notes": ["Two bands meet at the valence top.", "HSE06 puts the conduction bottom near k = (0, 0, 0.24), so the electrons' masses may differ from these."]}, "run_times": {"this_property": ["r²SCAN single point with band energies, 3 runs (9 atoms, 75 k-points): from 8 s (bands at 1 k-point) to 18 s (bands at 46 k-points) on 4 vCPUs (AMD EPYC), summing to 38 s.", "r²SCAN single point with band energies, 4 runs (9 atoms, 75 k-points): from 13 s to 20 s (both of those: bands at 320 k-points) on 16 vCPUs (AMD EPYC), summing to 66 s.", "BoltzTraP2, band interpolation and Boltzmann transport (9 atoms, 6 bands, 554 irreducible k-points): 30 s on 4 vCPUs (AMD EPYC).", "Together these used 22 vCPU-minutes."]}}